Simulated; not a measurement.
{"formula": "Zn4MnOS4", "space_group": "Cm", "property": "lattice thermal conductivity", "of": {"temperature_K": 600}, "method": {"name": "the phonons' Boltzmann equation with three-phonon, four-phonon and isotope scattering but none by spins, and wave-like tunnelling between branches, on forces from r²SCAN", "program": "The DFT code, phono3py 4.13 and FourPhonon 1.3, with our own scripts for the force constants", "known_error": "In our test of r²SCAN near 300 K on 7 crystals with such strongly damped phonons, it was typically a factor of 1.4 from the measured value, and mostly too low. None of those was a metal or a magnet, or held hydrogen."}, "notes": ["The crystal is taken as perfectly ordered, and any mixing of its elements on one kind of site, as in a solid solution, would usually lower the conductivity, and greatly if their masses differ widely.", "The conductivity is a mean over directions, for the perfect lattice as it is at 0 K, whether or not that survives to this temperature.", "The force constants were fitted to the forces in 70 randomly displaced supercells, with Born charges found by perturbation theory with PBEsol+U, on the crystal as relaxed in that, with a U of 3.9 eV on Mn.", "The strongest bonds set the cubic forces' share, which says little of a loosely held atom.", "The carriers' medians are weighted by the heat that each mode carries, and that of the free path needn't be the product of the other two. These medians follow whichever modes still carry the heat, so more scattering can raise them.", "Branches are counted from the lowest at each wavevector.", "The phonons' mesh has 1,050 wavevectors, and a listed mode's share of the heat is that of all its equivalent wavevectors together. The modes nearest Γ also stand for the longer waves that the mesh misses, so their shares, and those of the lowest frequencies, depend on the mesh. The four-phonon rates are sampled at random, so the lifetime and share of a mode that is scattered mostly that way can be far off.", "Tunnelling between branches is in the conductivity, and is left out of the shares of the heat and of the medians.", "An element's sites are numbered in the order in which the structure lists them.", "The heat capacity and the diffusivity too are the vibrations' alone.", "Wavevectors q are in the reciprocal axes of the conventional cell.", "The remaining notes are on the crystal's structure and ground state.", "r²SCAN can choose the wrong magnetic order, or give one to a crystal that really has none."], "caution": "Some of these results are doubtful; see the notes after them.", "values": {"conductivity_W_per_m_K": 4.8, "conductivity_by_axis_W_per_m_K": {"a": 5.2, "b": 4.8, "c": 4.8}, "principal_conductivities_W_per_m_K": [4.5, 4.8, 5.2], "isotopically_pure_conductivity_W_per_m_K": 4.9, "conductivity_in_100_nm_grains_W_per_m_K": 3.0, "conductivity_by_axis_within_one_100_nm_grain_W_per_m_K": {"a": 3.1, "b": 3.2, "c": 2.9}, "frequency_below_which_heat_is_carried_in_100_nm_grains_cm-1": {"50%": 57, "90%": 136}, "percent_of_heat_by_the_lowest_three_branches_in_100_nm_grains": 75, "lattice_thermal_diffusivity_mm2_per_s": 2.2, "isochoric_heat_capacity_MJ_per_m3_K": 2.23, "heat_carriers": {"median_free_path_nm": 56, "median_speed_km_per_s": 2.8, "median_lifetime_ps": 20, "percent_of_heat_capacity_that_carries_half_the_heat": 0.63}, "frequency_below_which_heat_is_carried_cm-1": {"50%": 46, "90%": 101}, "percent_of_heat_by_frequency_cm-1": {"0 to 20": 9, "20 to 40": 31, "40 to 60": 28, "60 to 80": 18, "80 to 100": 4, "100 to 120": 2, "120 to 140": 3, "140 to 160": 3, "over 160": 2}, "percent_of_heat_by_branch": {"1": 31, "2": 30, "3": 23, "4": 3, "5": 1, "6": 1, "7 to 30": 11}, "modes_that_carry_the_most_heat": [{"branch": 3, "at": "q = (1/5, 0, 0)", "equivalent_wavevectors": 2, "frequency_cm-1": 35, "speed_km_per_s": 5.7, "lifetime_ps": 50, "percent_of_heat": 2.8}, {"branch": 3, "at": "q = (1/5, 0, −1/7)", "equivalent_wavevectors": 2, "frequency_cm-1": 34, "speed_km_per_s": 5.5, "lifetime_ps": 45, "percent_of_heat": 2.3}, {"branch": 3, "at": "q = (0, 0, 1/7)", "equivalent_wavevectors": 2, "frequency_cm-1": 33, "speed_km_per_s": 5.6, "lifetime_ps": 41, "percent_of_heat": 2.2}, {"branch": 1, "at": "q = (1/5, 1/15, −1/7)", "equivalent_wavevectors": 4, "frequency_cm-1": 26, "speed_km_per_s": 3.0, "lifetime_ps": 66, "percent_of_heat": 1.8}, {"branch": 3, "at": "q = (1/5, 1/15, 0)", "equivalent_wavevectors": 4, "frequency_cm-1": 48, "speed_km_per_s": 5.4, "lifetime_ps": 20, "percent_of_heat": 1.8}, {"branch": 2, "at": "q = (0, 0, 1/7)", "equivalent_wavevectors": 2, "frequency_cm-1": 17, "speed_km_per_s": 3.0, "lifetime_ps": 120, "percent_of_heat": 1.7}, {"branch": 3, "at": "q = (1/5, 1/15, −1/7)", "equivalent_wavevectors": 4, "frequency_cm-1": 43, "speed_km_per_s": 4.9, "lifetime_ps": 23, "percent_of_heat": 1.7}, {"branch": 2, "at": "q = (0, 1/15, 1/7)", "equivalent_wavevectors": 4, "frequency_cm-1": 26, "speed_km_per_s": 3.6, "lifetime_ps": 41, "percent_of_heat": 1.6}], "heat_capacity_weighted_anharmonic_linewidth_percent_of_frequency": 5.7, "cubic_forces_at_classical_thermal_displacements_percent_of_harmonic": 29, "four_phonon_percent_of_heat_carrying_phonons_scattering": 22, "tunnelling_percent_of_conductivity": 6}, "structure": {"cell": {"a": 12.325, "b": 3.707, "c": 9.156, "beta": 120.44}, "sites": [["Zn", "2a", 0, 0, 0], ["Zn", "2a", 0.1848, 0, 0.752], ["Zn", "2a", 0.372, 0, 0.5915], ["Zn", "2a", 0.6198, 0, 0.4305], ["Mn", "2a", 0.805, 0, 0.1882], ["O", "2a", 0.1954, 0, 0.5416], ["S", "2a", 0.4103, 0, 0.3638], ["S", "2a", 0.6026, 0, 0.1642], ["S", "2a", 0.7879, 0, 0.9163], ["S", "2a", 0.989, 0, 0.7397]], "relaxed_in": "r²SCAN", "starting_structure": "a calculated one, made by putting other elements into a structure from the Materials Project or the Crystallography Open Database and relaxing it with the learned potential PET-OMat"}, "ground_state": {"method": "r²SCAN", "program": "dft", "energy_above_hull_meV_per_atom": 91, "magnetic_order": "antiferromagnetic"}, "notes_on_the_results": {"notes": ["The direction of the lowest principal value lies 14° from the normal to a and b.", "The forces are those of the antiferromagnetic state that was calculated, at 0 K. Its spins then have less symmetry than the crystal, so the fit averages the force constants over their domains, and misses the harmonic forces by 0.6%. Heat that the spins carry is left out, and so is their scattering of phonons. That scattering would lower the lattice's part, above all where the spins are disordered. In our test at 300 K, MnF₂, MnO and MnTe, and NiO and Fe₂O₃ with a U, came out at 0.7 to 1.4 times their measured conductivities, but Cr₂O₃ at 3.4 times.", "The conductivity would be 29% higher without four-phonon scattering, and unchanged in the relaxation-time approximation.", "Our own correction for the longest sound waves, which phono3py's mesh samples poorly, gives 13% of the conductivity.", "The grains' walls are taken to scatter every phonon. The conductivity in grains includes 0.30 W/(m K) of tunnelling, which was calculated again with the walls' scattering added to the modes' widths. The values by axis within one grain include tunnelling.", "Tunnelling isn't calculated again for the mean values without four-phonon scattering and with one isotope of each element, but is held at 0.30 W/(m K).", "By the fitted force constants, the lowest optical mode at Γ is 75 cm⁻¹, moving the atoms mostly along b, with 65% of its kinetic energy on Zn (56% on Zn1), 23% on S (17% on S2) and 11% on Mn; and the lowest mode of the waves that double the cell, at q = (0, 0, 1/2), is 48 cm⁻¹, moving the atoms mostly along b, with 67% of its kinetic energy on Zn (23% on Zn3 and 22% on Zn4) and 22% on S. A mode can be low because its atoms are heavy, so these shares needn't show which atom is held most loosely.", "At 600 K its phonons are strongly damped. Heat then also shifts their frequencies, which is left out, and can change the value by a third or more.", "A separate calculation of its harmonic spectrum, by frozen waves, found no imaginary mode at its own wavevectors.", "The remaining notes are on the crystal's structure and ground state.", "Without a U, the gap in r²SCAN of a compound with moments on an open d shell can be several times too narrow."]}, "run_times": {"this_property": ["Drawing of randomly displaced supercells: 2 s on 4 vCPUs (AMD EPYC).", "r²SCAN single point, 74 runs (spin-polarised): from 9 s (60 atoms, 4 k-points) to 2.9 min (100 atoms, 12 k-points) on 16 vCPUs, summing to 50 min.", "PBEsol+U single point, 2 runs (20 atoms, spin-polarised): 13 s (36 k-points) and 23 s (120 k-points) on 16 vCPUs (AMD EPYC).", "PBEsol+U relaxation (20 atoms, 36 k-points, spin-polarised, 5 steps): 21 s on 16 vCPUs (AMD EPYC).", "PBEsol+U single point with band energies, 2 runs (20 atoms, 120 k-points, spin-polarised): 26 s (bands at 7 k-points) and 63 s (bands at 144 k-points) on 16 vCPUs.", "PBEsol+U DFPT permittivity and Born charges with their ground state (20 atoms, 80 k-points, further k-points of its own for the field's response, spin-polarised): 4.2 min on 16 vCPUs (AMD EPYC).", "phono3py and FourPhonon, phonon Boltzmann transport with three-phonon scattering and randomly sampled four-phonon processes, after a fit of force constants to given forces (10 atoms, 1,050 three-phonon q-points): 7.5 min on 16 vCPUs (AMD EPYC).", "Together these used 17 vCPU-hours."]}}